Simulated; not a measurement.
{"formula": "Sr6ZrO8", "space_group": "Fm-3m", "property": "electric field gradients and quadrupole couplings", "method": {"name": "r²SCAN", "program": "dft", "known_error": "In our tests on 74 crystals, 83 quadrupole couplings of various elements lay typically 10% from the measured ones, and within 25% four times in five, though small ones can be far off."}, "notes": ["The gradients are for atoms at rest. Vzz is the tensor's principal value of largest size. A coupling is the size of eQVzz/h, for the isotope's tabulated quadrupole moment Q (Stone, IAEA, INDC(NDS)-0833, 2021). A site's number counts its element's sites in the structure's order.", "The remaining notes are on the crystal's structure and ground state.", "The gap in r²SCAN is typically 20 to 30% too narrow, by our tests."], "values": {"sites": {"Sr": {"Vzz_1e21_V_per_m2": 7.6, "asymmetry": 0.65, "isotope": "87Sr", "quadrupole_coupling_size_MHz": 56.0, "highest_NQR_line_MHz": 9.01}, "Zr": {"Vzz_1e21_V_per_m2": 0.0}, "O1": {"Vzz_1e21_V_per_m2": 0.0}, "O2": {"Vzz_1e21_V_per_m2": 0.39, "asymmetry": 0.0, "Vzz_axis": "along ⟨100⟩ (towards a neighbouring Zr)", "isotope": "17O", "quadrupole_coupling_size_MHz": 0.24, "highest_NQR_line_MHz": 0.072}}}, "structure": {"cell": {"a": 10.145}, "sites": [["Sr", "24d", 0, 0.25, 0.25], ["Zr", "4a", 0, 0, 0], ["O", "8c", 0.25, 0.25, 0.25], ["O", "24e", 0.211, 0, 0]], "relaxed_in": "r²SCAN", "starting_structure": "a calculated one from the Alexandria database"}, "ground_state": {"method": "r²SCAN", "program": "dft", "energy_above_hull_meV_per_atom": 19, "magnetic_order": "none"}, "notes_on_the_results": {"notes": ["By Löwdin's projections, O2's p orbital along the axis of Vzz holds 1.66 electrons, and the two across it 1.67 each on average. These counts move charge from anions to cations, so they compare only between sites with like neighbours, and to about 0.03 electron. So small an imbalance says little about the gradient."]}, "run_times": {"this_property": ["r²SCAN single point with electric field gradients (15 atoms, 6×6×6 k-mesh): 12 s on 4 vCPUs (Intel Xeon).", "r²SCAN single point (15 atoms, 6×6×6 k-mesh): 16 s on 4 vCPUs (Intel Xeon).", "Together these used 1.9 vCPU-minutes."]}}